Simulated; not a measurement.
{"formula": "UCu4Au", "space_group": "F-43m", "property": "altermagnetism and spin splitting", "method": {"name": "r²SCAN", "program": "dft", "known_error": "Its classing of a given order agreed with a second analysis for all 137 antiferromagnets in our tests, so it is as sure as the calculated order and structure."}, "notes": ["These values belong to the calculated collinear order, which may well not be the real one, and another order would have others.", "In the calculated order, spins are opposed in half of the U–U pairs at 5.04 Å and in all at 7.13 Å. The real crystal's pattern can be another.", "The values leave out spin–orbit coupling.", "The remaining notes are on the crystal's structure and ground state.", "A partly filled 5f shell has several states in r²SCAN, and a calculation can end in one that is up to 0.1 eV per atom above the lowest, with another gap and another ranking of the magnetic orders. In our tests, r²SCAN's volumes for metals with moments on uranium ran from 4% too small to 7% too large.", "The moments on uranium are the spins alone, without the orbital moment, which opposes the spin and is usually as large or larger. The real moments on uranium, and their order, may be quite different, and in many such metals they vanish.", "DFT can miss strong correlation in the 5f bands of uranium, so the real states at the Fermi level may be quite different.", "r²SCAN can give a metal moments that are too large, or that the real one lacks, and can choose the wrong order."], "caution": "The crystal's structure or ground state is in some doubt; see the notes after the results.", "structure": {"cell": {"a": 7.128}, "sites": [["U", "4a", 0, 0, 0], ["Cu", "16e", 0.6237, 0.6237, 0.6237], ["Au", "4c", 0.25, 0.25, 0.25]], "relaxed_in": "r²SCAN", "starting_structure": "a calculated one from the Materials Project"}, "values": {"is_altermagnet": false, "largest_spin_moment_within_a_sphere_μB": 2.25}, "ground_state": {"method": "r²SCAN", "program": "dft", "energy_above_hull_meV_per_atom": 0, "magnetic_order": "antiferromagnetic"}, "notes_on_the_results": {"notes": ["It isn't an altermagnet, since a translation takes one spin's atoms to the other's, which makes the two spins' bands the same at every k-point. None of the orders that were searched is one.", "The remaining notes are on the crystal's structure and ground state.", "In its magnetic order, a distortion strains the crystal by up to 0.7% and shifts atoms by up to 0.02 Å, which is averaged out in the structure that is given."]}}